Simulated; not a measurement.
{"step": "Si3H8* → SiH3SiH2SiH2* + H*", "covered_by": "F*, 8 in the cell, or 5.1 a nm²", "face": "IrSi(011)", "about": "Part of a network of reactions for the thermal atomic layer deposition of IrSi on itself. The slab was cut from the crystal at rev-vdW-DF2's lattice (a = 5.556, b = 3.295, c = 6.265 Å), and is 7.4 Å thick, with its lowest 50% of atoms held and Si outermost. In rev-vdW-DF2 it had the lowest surface energy, by only 1 to 3%, of 38 endings of 9 low-index faces that aren't polar, each in its smallest cell, at chemical potentials midway between those of the film's equilibria with its two neighbouring solids. In rev-vdW-DF2's tests of this slab with Cl, CO and an adatom, a finer k-mesh than the energies' moved an energy of adsorption by up to 0.03 eV (1.6%), and more held layers by 0.07 eV (4.1%), where the percentages are of those energies' mean size.", "method": "Plane-wave PAW DFT in our DFT code. rev-vdW-DF2 made the structures and vibrations, from starts that learned potentials proposed, and r²SCAN+rVV10, optB88-vdW and RPBE are single points on those structures. optB88-vdW is close kin to rev-vdW-DF2, so their agreement shows little. RPBE has no dispersion, so it binds large fragments too weakly, to the slab and to each other. A star marks what is adsorbed. Energies are electronic, with no zero-point energy unless they say so. PET-MAD ran with D3 dispersion. The slab is Ir48Si48, with its lowest 48 atoms held, in a cell of 1.57 nm² by 27.5 Å, with a dipole correction. Its k-mesh is 2×2 shifted for structures and 2×2 shifted for energies, which are extrapolated from a Gaussian smearing of 0.2 eV. Each energy had a search for lower electronic states. rev-vdW-DF2's also tested for a magnet, and the other methods have spin only where it found one. In a bond or a structure the slab's atoms are marked (s) and the layer's (l), and z is from the slab's highest atom under the layer alone. Atoms count as bonded within 1.22 times the sum of their covalent radii plus 0.1 Å, and hollows of different stacking aren't told apart. Wavenumbers are with the slab held still, so by the reduced mass the stretch of a bond to one of its atoms is too low, by up to about half where that atom is much the lighter. The layer is held still too, so the stretch of a heavy atom's bond to one of its light atoms can be several times too low. The layer's copies are spectators, and whatever the equation names is added to them. Every structure has that same count, which stay whole on the slab but are arranged anew, and its energy is taken against the layer alone, as its own search arranged it, which needn't be the lowest way. What is added can squeeze the spectators into the rest of a small cell, which can cost more than on a wide face at this coverage. Only a metal atom that is added, bare or in a complex, may bond to spectators, and not if one of its ligands is their like. Any other bond to one counts as another species, and so as another step. Whether such a layer would form, or last at a process's temperature, isn't tested here. Each reactant and product is at its lowest found, in a cell of its own with the whole layer. But Si3H8* was sought by landing the free molecule, so a lower form may lie behind a barrier. A path may pass through such a form, and the values still count from the given one.", "the_layer_alone_in_rev-vdW-DF2": {"copies_by_their_bonds": {"F to 1 Si": 8}}, "search": "The learned potential PET-MAD began 18 scans and 40 guesses with the bonds half made, tried tops in 64 further arrangements of the spectators, and refined the lowest. DFT tried 3 of its lowest paths, and a lower one may exist. Moves between sites, of the spectators too, are taken to be faster than the step.", "known_errors": ["Against 15 barriers of small molecules on Ru, Rh, Ir and NiAl, derived from measurements (three are those of functionals that match molecular beams, one of them RPBE), the mean absolute error was 0.41 eV (46% of the mean size) in rev-vdW-DF2, 0.50 (55%) in r²SCAN+rVV10, 0.35 (39%) in optB88-vdW and 0.16 (18%) in RPBE. On average rev-vdW-DF2 put the 7 from the gas 0.56 eV (77%) too low, the 5 splittings on the surface 0.29 eV (31%) too low and the 3 recombinations 0.28 eV (22%) too high. In rev-vdW-DF2, 29 differences between them of over 0.2 eV (0.87 on average) were 58% off, and 86% had the right sign. So rev-vdW-DF2 missed our pass mark (0.2 eV and 25%, with differences under 50% off and 85% right in sign). RPBE met it. Trends between faces are barely tested. No measured case had a halogen, a precursor or a large ligand, or was on Mo or a silicide.", "That check is of clean faces. Among spectators only two values were checked, water's binding among O on Ru and CO's barrier to burning among O on Rh (with 0.44 of a layer, against the measured 0.5), and the mean absolute error was 0.18 eV (20% of the mean size) in rev-vdW-DF2, 0.33 (37%) in r²SCAN+rVV10, 0.18 (21%) in optB88-vdW and 0.27 (30%) in RPBE. These are too few for a pass.", "A lower arrangement may exist. A fragment that is no step's reactant has seldom had such a start.", "Of 161 random states and tops on covered faces, a search twice as long from another seed found one lower by over 0.1 eV for 29 (18%), by 1.12 eV at most, and only a higher one for 25. It found one for 1 of the 2 that had none.", "In 14 random cases with no spin in the narrower cells, VASP's r²SCAN+rVV10 gave the saddles' heights over their two ends within 0.008 eV of this program's on average (1.0% of their mean size), and 0.04 eV at worst."], "outcome": "The top is a saddle that was converged on DFT's forces, with a negative curvature along its mode. DFT relaxations from its two sides gave the structures before and after it. Those could stop at 0.05 eV/Å, so either may be a shelf and no true minimum.", "top_above_the_reactants_eV": {"covered": {"rev-vdW-DF2": 0.17, "r²SCAN+rVV10": 0.13, "optB88-vdW": 0.22, "RPBE": 0.15, "range": "0.09 eV, 54% of their mean size (0.09 eV without RPBE)"}}, "top_above_the_free_molecule_eV": {"covered": {"rev-vdW-DF2": -0.75, "r²SCAN+rVV10": -0.87, "optB88-vdW": -0.81, "RPBE": 0.44, "range": "1.31 eV, 183% of their mean size (0.12 eV without RPBE)", "signs": "differ, but only by RPBE's"}, "clean": {"rev-vdW-DF2": -0.6, "r²SCAN+rVV10": -0.74, "optB88-vdW": -0.6, "RPBE": 0.4}}, "top_above_the_products_eV": {"covered": {"rev-vdW-DF2": 1.58, "r²SCAN+rVV10": 1.93, "optB88-vdW": 1.36, "RPBE": 1.55, "range": "0.57 eV, 36% of their mean size (0.57 eV without RPBE)"}, "clean": {"rev-vdW-DF2": 2.12, "r²SCAN+rVV10": 2.49, "optB88-vdW": 1.88, "RPBE": 1.79}}, "reaction_energy_eV": {"covered": {"rev-vdW-DF2": -1.41, "r²SCAN+rVV10": -1.8, "optB88-vdW": -1.14, "RPBE": -1.39, "range": "0.66 eV, 46% of their mean size (0.66 eV without RPBE)", "signs": "agree"}}, "rise_of_the_top_from_the_clean_face_eV": {"rev-vdW-DF2": -0.15, "r²SCAN+rVV10": -0.13, "optB88-vdW": -0.22, "RPBE": 0.05, "range": "0.27 eV, 196% of their mean size (0.09 eV without RPBE)", "signs": "differ, but only by RPBE's"}, "rates": {"about": "By transition-state theory, at kT/h over the highest in free energy of the top and the two sides, with no tunnelling, diffusion or count of equivalent paths. Where two fragments meet, a constant is per site, and is to be multiplied by both coverages. The adsorbate's atoms vibrate harmonically on a rigid slab, with imaginary modes and those under 50 cm⁻¹ raised to that, which understates the entropy of what is loosely bound. They leave out the layer's own vibrations and the entropy of its arrangements.", "°C": [200, 300, 400], "forward": {"rev-vdW-DF2_zero_point_change_to_the_top_eV": 0.02, "rev-vdW-DF2_prefactor_over_the_top_at_300_°C_per_s": "3.5e+12", "log10_rate_constant_per_s": {"rev-vdW-DF2": [10.5, 10.9, 11.1], "r²SCAN+rVV10": [11.0, 11.3, 11.5], "optB88-vdW": [10.1, 10.5, 10.8], "RPBE": [10.7, 11.1, 11.3], "range": [0.9, 0.8, 0.7], "range_without_RPBE": [0.9, 0.8, 0.7]}}, "backward": {"rev-vdW-DF2_zero_point_change_to_the_top_eV": -0.03, "rev-vdW-DF2_prefactor_over_the_top_at_300_°C_per_s": "5.7e+12", "log10_rate_constant_per_s": {"rev-vdW-DF2": [-3.8, -0.9, 1.2], "r²SCAN+rVV10": [-7.5, -3.9, -1.4], "optB88-vdW": [-1.4, 1.1, 2.9], "RPBE": [-3.4, -0.5, 1.5], "range": [6.1, 5.0, 4.3], "range_without_RPBE": [6.1, 5.0, 4.3]}}, "from_the_gas": {"about": "Of an ideal gas that is trapped at every collision, and then either leaves or takes this step, on 15 sites a nm². It assumes a free way to where the path begins, which may be a ready hole in the layer, so the real chance may be orders of magnitude lower.", "collisions_per_site_and_s_at_10_Pa": [8400.0, 7600.0, 7000.0], "log10_chance_per_collision_if_the_way_in_is_free": {"rev-vdW-DF2": [0.0, 0.0, -0.2], "r²SCAN+rVV10": [0.0, 0.0, 0.0], "optB88-vdW": [0.0, 0.0, -0.1], "RPBE": [-10.3, -9.4, -8.6], "range": [10.3, 9.4, 8.6], "range_without_RPBE": [0.0, 0.0, 0.2]}}}, "in_rev-vdW-DF2": {"apart": {"Si3H8*": "H to 1 Ir (×2)", "H*": "H to 1 Ir", "SiH3SiH2SiH2*": "Si to 2 Ir; H to 1 Ir"}, "along_the_path": {"before": {"eV_against_the_top_on_the_structures_mesh": -0.1, "parting_Si8–H10_Å": 1.58, "bonded": "H to 1 Ir"}, "top": {"eV_against_the_top_on_the_structures_mesh": 0.0, "parting_Si8–H10_Å": 1.71, "bonded": "Si to 1 Ir; H to 1 Ir"}, "after": {"eV_against_the_top_on_the_structures_mesh": -0.17, "parting_Si8–H10_Å": 2.19, "bonded": "Si to 1 Ir; H to 2 Ir"}}, "at_the_top": {"bonds_to_the_slab_Å": {"Si8–Ir(s)": [2.87], "H10–Ir(s)": [1.72]}, "own_bonds_Å": {"Si1–H2": 1.49, "Si1–H3": 1.5, "Si1–H4": 1.49, "Si1–Si5": 2.35, "Si5–H6": 1.51, "Si5–H7": 1.49, "Si5–Si8": 2.37, "Si8–H9": 1.48, "Si8–H10": 1.71, "Si8–H11": 1.5}, "bader_charge_e": 0.3, "bader_charges_e": {"Si1": 2.08, "Si5": 1.33, "Si8": 1.62}, "work_function_eV": {"the_layer_alone": 6.68, "with_it": 6.09}, "wavenumbers_cm-1": "109i 47 59 84 90 129 151 173 265 350 378 416 439 489 501 596 636 681 729 832 866 892 911 912 922 1664 1975 2141 2145 2155 2170 2202 2220", "to_the_nearest_spectators_Å": ["Si5–F(l) 3.06", "Si1–F(l) 3.10", "Si8–F(l) 3.22"], "structure_Å": "Si1 0.00 0.00 4.20; H2 -1.02 -1.03 4.54; H3 0.39 0.73 5.45; H4 1.21 -0.63 3.61; Si5 -0.97 1.64 2.82; H6 -1.64 1.12 1.57; H7 -2.00 2.37 3.62; Si8 0.67 3.22 2.19; H9 2.04 2.87 2.64; H10 0.34 3.74 0.60; H11 0.36 4.61 2.63; Ir(s) 1.45 3.15 -0.57; F(l) -2.45 4.01 1.58; F(l) -0.48 -1.61 1.59; F(l) 2.51 0.64 1.61"}}, "notes": ["The clean face's top is no saddle.", "In RPBE the reactant lies above the free molecule at this structure, so barriers and rates from that state mean little there."], "doubts": ["The barrier to getting through the layer from the gas has no estimate here, and may be what limits this step.", "Some of these results are doubtful; see the notes after them."], "notes_on_the_results": {"doubts": ["In rev-vdW-DF2 2 of 4 starts of Si3H8* didn't stay as they were. The lowest of those became SiH3SiH2SiH2* + H*, 0.50 eV below the given state, which may be short-lived.", "On PET-MAD 23 of 56 starts of Si3H8* broke up, so it may split where it reaches the slab, as most of those starts put it in a ready hole in the layer. Its state is only the lowest that stayed whole.", "In rev-vdW-DF2 1 of 4 starts of SiH3SiH2SiH2* on the clean face didn't stay as they were. The lowest of those became SiH2SiH2* + SiH3*, 0.82 eV below the given state, which may be short-lived."]}, "run_times": ["a search for a fragment's layers with the learned potential PET-MAD (120 atoms): 2,787 s on 16 vCPUs (AMD EPYC).", "anneals by molecular dynamics, and relaxations with a learned potential, and not DFT (104 atoms): 129 s on one shared H100.", "relaxations with a learned potential, and not DFT (104 atoms): 2 s on one shared H100.", "rev-vdW-DF2 relaxation of a slab in our DFT code, 2 runs (104 atoms): 118 to 151 s each on 16 vCPUs (AMD EPYC, Intel Xeon).", "rev-vdW-DF2 single point on a slab in our DFT code, with a search for lower electronic states, 4 runs (104 to 115 atoms): 58 to 393 s each on 16 vCPUs (AMD EPYC, Intel Xeon).", "a search for a fragment's poses with the learned potential PET-MAD (107 atoms): 722 s on 16 vCPUs (AMD EPYC).", "a search for a step's saddles with the learned potential PET-MAD, 2 runs (107 to 115 atoms): 2,216 to 2,823 s each on 16 vCPUs (AMD EPYC, Intel Xeon).", "a search for a fragment's poses among spectators with the learned potential PET-MAD (115 atoms): 641 s on 16 vCPUs (Intel Xeon).", "rev-vdW-DF2 search for a saddle and its ends in our DFT code, with the learned potential PET-MAD choosing the steps (115 atoms): 1,565 s on 16 vCPUs (AMD EPYC).", "r²SCAN+rVV10 single point on a slab in our DFT code, with a search for lower electronic states, 2 runs (104 to 115 atoms): 242 to 308 s each on 16 vCPUs (Intel Xeon).", "optB88-vdW single point on a slab in our DFT code, with a search for lower electronic states, 2 runs (104 to 115 atoms): 38 to 88 s each on 16 vCPUs (AMD EPYC, Intel Xeon).", "RPBE single point on a slab in our DFT code, with a search for lower electronic states, 2 runs (104 to 115 atoms): 39 to 120 s each on 16 vCPUs (Intel Xeon).", "rev-vdW-DF2 force constants of an adsorbate by finite differences in our DFT code, 2 runs (115 atoms): 817 to 922 s each on 16 vCPUs (Intel Xeon)."]}